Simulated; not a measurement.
{"material": "rutile TiO₂ with 1 La for Ti and 1 interstitial Li in 8 formula units, in the lowest arrangement found, stress-free", "wanted": "its energy against competing phases", "series": ["rutile TiO₂ with 1 M for Ti and 1 interstitial Li in 8 formula units, in the lowest arrangement found, stress-free: M changes", "rutile TiO₂ with 1 La for Ti in 8 formula units, made neutral, in the lowest arrangement found, stress-free: what makes it neutral changes", "rutile TiO₂ with n times 1 La for Ti and 1 interstitial Li, in the lowest arrangement found, stress-free: the share changes"], "method": "Plane-wave PAW DFT in VASP 6.6.1 (a patched build, r10), at 0 K and without spin, in a neutral periodic cell, Ti₇LaLiO₁₆. It has a cutoff of 600 eV, mostly the GW potentials, a correction for Pulay stress, and 16 k-points, moved a quarter of a step off Γ. The learned potential PET-MAD relaxed all 3 distinct arrangements of the added and missing atoms. It then searched for distortions from 40 shaken starts, and PBEsol relaxed its lowest minimum. As the cell repeats, its added La and Li atoms form endless rows of sites under 4.7 Å apart. Each functional relaxed the atoms and the lattice itself, and went on downhill wherever a vibration at Γ was unstable, alone or with a strain, whose stiffness was taken from the learned potential. So only distortions with this cell's period were tried. Each other phase has its own search and relaxations, in a cell and on a k-mesh of its own. HSE06's energies are for the r²SCAN+rVV10 structures, as PBEsol's on a fine k-mesh plus the hybrid's change from it on a coarse one.", "definitions": "A formula unit is that of the undoped host, TiO₂, with its share of any added or missing atoms. Energies have no zero-point or thermal part, and no surfaces. A cell's framework is the bonds of the cations on Ti's sites, up to 1.3 times each one's mean length. The cell counts as its phase while it keeps most of the ideal framework's bonds, gains few others, and keeps roughly its shape, so it may be tilted, distorted, or rebuilt around a dopant. Coordinations are Hoppe's effective ones.", "known_errors": ["Against measurements, where the first method is judged by marks that were set beforehand.", "The enthalpy from undoped rutile to anatase, brookite and α-PbO₂-type TiO₂, in r²SCAN+rVV10, PBEsol, the LDA and HSE06: 3 changes are off by 169%, 287%, 240% and 305% of their mean size (mark 50%); the sign is right in 0, 0, 0 and 0 of 3 (mark 100%). That misses.", "Every method here puts undoped anatase, brookite and α-PbO₂-type TiO₂ below rutile, though all three are measured to lie above it.", "In four cases, finer k-meshes moved these energies by up to 1.5 meV per formula unit (6% of that difference), and HSE06's by up to 4 meV (1% of that one).", "A doped cell is one arrangement, and not an average over them. So the arrangement, and the cell's shape, can decide the sign of a change, and of a trend with the share.", "The learned potential slightly favours polar forms. Of the first 135 cells that were searched again from another seed, two ended lower, by 1 and 4 meV per formula unit. "], "doubts": ["Some of these results are doubtful; see the notes after them."], "the anatase phase's energy over the rutile one's, in meV per formula unit": {"r²SCAN+rVV10": -28.1, "PBEsol": -51.8, "LDA": -57.8, "HSE06": -69.3, "methods_agree_on_the_sign": "yes"}, "changes": {"from": "rutile TiO₂, stress-free", "the anatase phase's energy over the rutile one's, in meV per formula unit": {"r²SCAN+rVV10": -23.8, "PBEsol": 11.0, "LDA": -23.2, "HSE06": 22.0, "methods_agree_on_the_sign": "no"}}, "each_phase_in_r²SCAN+rVV10": {"rutile": {"space_group": "P1", "a_b_c_A": [4.891, 4.987, 3.023], "volume_per_formula_unit_A3": 36.44, "mean_bond_A_and_coordination": {"Ti": [1.916, 5.0], "La": [2.389, 6.2], "Li": [1.965, 4.3]}, "framework's_bonds": {"ideal": 48, "lost": 3, "new": 1}, "largest_shift_from_an_ideal_site_A": 0.62, "HSE06_gap_eV": 4.36}, "anatase": {"space_group": "P1", "a_b_c_A": [3.891, 3.801, 10.228], "volume_per_formula_unit_A3": 37.81, "mean_bond_A_and_coordination": {"La": [2.35, 5.7], "Ti": [1.937, 5.5], "Li": [1.928, 5.0]}, "framework's_bonds": {"ideal": 48, "lost": 1, "new": 0}, "largest_shift_from_an_ideal_site_A": 0.82, "HSE06_gap_eV": 3.33}}, "notes_on_the_results": {"doubts": ["The rutile cell is partly rebuilt, since its framework has 1 bond that the ideal phase lacks."]}, "run_times": ["a search with the learned potential PET-MAD, 2 runs (25 atoms): 104 to 112 s each on 16 vCPUs (AMD EPYC).", "PBEsol relaxation in VASP, 6 runs (25 atoms): 172 to 394 s each on 16 vCPUs (AMD EPYC).", "PBEsol forces on displaced atoms in VASP, 18 runs (25 atoms): 797 to 1,662 s each on 16 vCPUs (AMD EPYC, Intel Xeon).", "r²SCAN+rVV10 relaxation in VASP, 2 runs (25 atoms): 1,132 to 1,285 s each on 16 vCPUs (AMD EPYC).", "PBEsol permittivity and Born charges by perturbation theory in VASP, 3 runs (25 atoms): 952 to 1,791 s each on 16 vCPUs (AMD EPYC).", "r²SCAN+rVV10 forces on displaced atoms in VASP, 17 runs (25 atoms): 649 to 1,506 s each on 16 vCPUs (AMD EPYC, Intel Xeon).", "r²SCAN+rVV10 relaxation under constant forces in VASP, 2 runs (25 atoms): 1,623 to 1,682 s each on 16 vCPUs (Intel Xeon).", "r²SCAN+rVV10 levels on a fine mesh in VASP (25 atoms): 840 s on 16 vCPUs (AMD EPYC).", "PBEsol relaxation under constant forces in VASP, 2 runs (25 atoms): 335 to 380 s each on 16 vCPUs (AMD EPYC, Intel Xeon).", "PBEsol levels on a fine mesh in VASP, 3 runs (25 atoms): 369 to 490 s each on 16 vCPUs (AMD EPYC).", "LDA relaxation in VASP, 2 runs (25 atoms): 470 to 653 s each on 16 vCPUs (AMD EPYC).", "LDA forces on displaced atoms in VASP, 10 runs (25 atoms): 181 to 1,340 s each on 16 vCPUs (AMD EPYC, Intel Xeon).", "LDA permittivity and Born charges by perturbation theory in VASP (25 atoms): 1,257 s on 16 vCPUs (AMD EPYC).", "LDA relaxation under constant forces in VASP, 2 runs (25 atoms): 387 to 429 s each on 16 vCPUs (AMD EPYC).", "LDA levels on a fine mesh in VASP (25 atoms): 232 s on 16 vCPUs (Intel Xeon).", "HSE06 single point in VASP, 2 runs (25 atoms): 799 to 804 s each on 32 vCPUs (AMD EPYC).", "dielectric-dependent hybrid single point in VASP (25 atoms): 601 s on 32 vCPUs (AMD EPYC)."]}